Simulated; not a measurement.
{"formula": "YCo2In", "space_group": "Pmma", "property": "surface energy and work function", "of": {"face": "(1 0 0)", "terminations": ["Co, with YCoIn at 1.24 Å beneath it as cut", "YCoIn, with Co at 1.25 Å beneath it as cut"]}, "method": {"name": "r²SCAN on a slab", "program": "dft", "known_error": "In our r²SCAN tests on four faces of Fe and Ni, work functions were 0.25 to 1.0 eV too low, and Fe's mean surface energy matched measurement; other magnets' are untested."}, "notes": ["The slab was started in the crystal's magnetic order, and no other was tried at the face.", "The surface stress is rough: in our test on one face of a metal, it went from 0.8 to 1.9 N/m with the mesh and the thickness.", "The moments are sizes, for each element's outermost atoms, however deep those lie. Each is within a sphere whose radius is about 0.4 of its atom's shortest bond, so a change in that bond at the face changes the value by that alone.", "The cut breaks 13.7 Co–Co (2.43 to 2.76 Å), 13.7 Y–Co (2.92 to 3.17 Å), 13.7 Y–In (3.22 Å), 3.4 Co–In (2.84 Å) and 3.4 In–In (3.31 Å) bonds per nm², for the two new faces together.", "The slab's two sides differ, so its energy and stress are their means, and any pair of numbers is in the order of the terminations.", "The slab is bare and stoichiometric. A learned potential (PET-OMat) chose its cut and starting positions, from which r²SCAN relaxed it, with its middle held. A reconstruction may have been missed, and no other thickness was tried.", "The remaining notes are on the crystal's structure and ground state.", "r²SCAN puts the magnetic metals Cr, Fe and Co too low in energy beside many of their compounds, so one that has been made can seem unstable, most of all where that element is among its competing phases.", "r²SCAN can give a metal moments that are too large, or that the real one lacks, and can choose the wrong order."], "caution": "The crystal's structure or ground state is in some doubt; see the notes after the results.", "structure": {"cell": {"a": 4.982, "b": 4, "c": 7.289}, "sites": [["Y", "2e", 0.25, 0, 0.2917], ["Co", "2b", 0, 0.5, 0], ["Co", "2e", 0.25, 0, 0.9179], ["In", "2f", 0.25, 0.5, 0.6494]], "relaxed_in": "r²SCAN", "starting_structure": "a calculated one from the Materials Project", "slab": {"atoms": 48, "thickness_A": 14.9, "surface_cell": {"a": 4.0, "b": 14.58, "gamma": 90.0}}}, "values": {"mean_surface_energy_J_per_m2": 1.47, "work_function_eV": [4.02, 3.69], "mean_tensile_surface_stress_averaged_over_directions_N_per_m": 2.1, "outer_atoms_move_out_from_slab_middle_A": [{"Co": -0.2}, {"Y": 0.01, "Co": -0.2, "In": 0.22}], "moment_within_spheres_of_topmost_atoms_μB": [{"Co": 2.03}, {"Co": 1.76}], "their_moment_within_spheres_in_the_crystal_μB": [{"Co": 1.92}, {"Co": 1.74}]}, "ground_state": {"method": "r²SCAN", "program": "dft", "energy_above_hull_meV_per_atom": 23, "magnetic_order": "antiferromagnetic", "kind_of_order_is_decided_in_this_method": false}, "notes_on_the_results": {"notes": ["Another cut of this face gives 1.46 J/m².", "The remaining notes are on the crystal's structure and ground state.", "The magnetic order is undecided, since the lowest states are too close to rank with confidence."]}, "run_times": {"this_property": ["The learned potential PET-OMat, first guess at the structure, which DFT may not use (16 atoms): 7 s on 4 vCPUs (Intel Xeon).", "The learned potential PET-OMat, screening and relaxations of candidate slabs, 3 runs (at most 96 atoms): from 45 s (1 face) to 4.0 min (13 faces) on 16 vCPUs, summing to 6.7 min.", "r²SCAN relaxation in a fixed cell, 3 runs (spin-polarised, cell with vacuum): from 47 s (16 atoms, 80 k-points, 4 steps) to 4.4 min (48 atoms, 30 k-points, 7 steps) on 16 vCPUs (AMD EPYC), summing to 9.0 min.", "r²SCAN relaxation in a fixed cell (48 atoms, 30 k-points, spin-polarised, cell with vacuum, 9 steps): 18 s on one H100 GPU.", "r²SCAN single point, 5 runs (spin-polarised): from 54 s (16 atoms, 154 k-points, cell with vacuum) to 5.5 min (48 atoms, 56 k-points, cell with vacuum) on 16 vCPUs (AMD EPYC), summing to 16 min.", "r²SCAN single point (16 atoms, 770 k-points, spin-polarised): 4 s on one H100 GPU.", "r²SCAN single point (16 atoms, 896 k-points, spin-polarised): 1.9 min on 4 vCPUs (Intel Xeon 6975P-C).", "Together these used 8.6 vCPU-hours and 23 s of an H100.", "These runs were for 4 cuts of its faces together."]}}